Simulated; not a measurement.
{"formula": "SrAg2", "space_group": "Imma", "property": "surface energy and work function", "of": {"face": "(1 0 1)", "termination": "Sr, with 2 Ag at 1.22 Å beneath it as cut"}, "method": {"name": "r²SCAN on a slab", "program": "dft", "known_error": "In our r²SCAN tests, work functions were 0.2 eV too low on average and up to 0.7 (37 faces of 16 crystals), and five elements' mean surface energies within 21% of measurement; compounds' are untested."}, "notes": ["The surface stress is rough: in our test on one face of a metal, it went from 0.8 to 1.9 N/m with the mesh and the thickness.", "The cut breaks 32.6 Sr–Ag (3.32 to 3.51 Å), 5.4 Ag–Ag (2.80 Å) and 5.4 Sr–Sr (3.92 Å) bonds per nm², for the two new faces together.", "The slab is bare and stoichiometric. A learned potential (PET-OMat) chose its cut and starting positions, from which r²SCAN relaxed it. A reconstruction may have been missed, and no other thickness was tried."], "caution": "The crystal's structure or ground state is in some doubt; see the notes after the results.", "values": {"surface_energy_J_per_m2": 0.86, "work_function_eV": 2.24, "tensile_surface_stress_averaged_over_directions_N_per_m": 0.6, "outer_atoms_move_out_from_slab_middle_A": {"Sr": -0.3}}, "structure": {"cell": {"a": 4.829, "b": 7.703, "c": 8.231}, "sites": [["Sr", "4e", 0, 0.25, 0.0446], ["Ag", "8h", 0, 0.0554, 0.6634]], "relaxed_in": "r²SCAN", "starting_structure": "a measured one from the Crystallography Open Database", "slab": {"atoms": 24, "thickness_A": 16.7, "surface_cell": {"a": 6.13, "b": 6.13, "gamma": 102.2}}}, "ground_state": {"method": "r²SCAN", "program": "dft", "energy_above_hull_meV_per_atom": 0, "magnetic_order": "none"}, "notes_on_the_results": {"notes": ["Another cut of this face gives 0.84 J/m².", "The remaining notes are on the crystal's structure and ground state.", "Learned potentials relaxed some other structures of this formula and put them higher, and DFT didn't calculate them, so one may still be lower."]}, "run_times": {"this_property": ["The learned potential PET-OMat, first guess at the structure, which DFT may not use (6 atoms): 14 s on 4 vCPUs (Intel Xeon).", "The learned potential PET-OMat, screening and relaxations of candidate slabs, 3 runs (at most 112 atoms): from 34 s (1 face) to 98 s (12 faces) on 16 vCPUs (Intel Xeon), summing to 2.8 min.", "r²SCAN relaxation in a fixed cell, 2 runs (18 atoms, 64 k-points, cell with vacuum, 3 steps): 44 to 48 s each on 4 vCPUs (AMD EPYC 9R45).", "r²SCAN relaxation in a fixed cell, 4 runs (24 atoms, cell with vacuum, 3 steps): from 28 s to 31 s (both of those: 40 k-points) on 16 vCPUs (AMD EPYC), summing to 2.0 min.", "r²SCAN single point, 3 runs: from 59 s to 1.8 min (both of those: 18 atoms, 144 k-points, cell with vacuum) on 4 vCPUs, summing to 3.9 min.", "r²SCAN single point, 6 runs: from 18 s (6 atoms, 1,296 k-points) to 48 s (24 atoms, 96 k-points, cell with vacuum) on 16 vCPUs, summing to 3.2 min.", "Together these used 2.5 vCPU-hours.", "These runs were for 6 cuts of its faces together."]}}